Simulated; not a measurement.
{"formula": "Pt5AgZn4", "space_group": "P4/mmm", "property": "relaxed structure and formation energy", "method": {"name": "r²SCAN", "program": "our DFT code", "known_error": "On alloys and other crystals with few anions or none in our tests, it missed measured formation enthalpies by 0.05 eV per atom and volumes by 1.5% on average. Its competing phases and elements may have used any of our builds. Put on one zero, their energies agreed within 0.13 meV per atom in nine of ten, but about one magnetic run in fifty ended in another state."}, "notes": ["A learned potential took the relaxation's first steps, and DFT finished it. No distortion of lower symmetry was looked for, except any that an order of spins or orbitals brings, so the crystal may be unstable against one.", "The values with spin–orbit coupling rest on a further run, with no atom moved. All the others leave it out. In our tests on six compounds, our DFT code and VASP differed by 0.01 eV per atom on average in the coupling's effect on the formation energy.", "The hull is built from a list of measured and predicted phases of these elements, in the same method. Most of those were relaxed by a learned potential and then loosely by DFT, which in a few left the potential's cell as it was.", "In our tests the cohesive energies of 22 transition metals missed by 0.4 eV per atom on average, and a compound carries its elements' errors in proportion.", "The states at the Fermi level are averaged over about 0.1 eV.", "A label such as Pt1 counts that element's sites, in the structure's order.", "The formation energy is relative to fcc Pt, fcc Ag and hcp Zn.", "Our list of phases has no other structure of this formula, so none was compared."], "values": {"formation_energy_eV_per_atom": -0.516, "energy_above_hull_meV_per_atom": 6, "cohesive_energy_eV_per_atom": 4.23, "band_gap_eV": 0.0, "states_at_fermi_level_per_eV_per_atom": 0.25, "unenhanced_sommerfeld_coefficient_mJ_per_K2_per_mol_of_atoms": 0.59, "density_g_per_cm3": 15.35, "volume_Å3_per_atom": 14.55, "magnetic_order": "none", "formation_energy_with_spin_orbit_eV_per_atom": -0.483, "band_gap_with_spin_orbit_eV": 0.0, "states_at_fermi_level_with_spin_orbit_per_eV_per_atom": 0.25, "dimensions_of_bonding": 3, "is_polar": false, "nearest_neighbours_Å": {"Pt–Zn": 2.61, "Ag–Ag": 2.86}, "neighbours": {"Pt1": "8 Zn at 2.66 Å and 4 Pt at 2.86 Å [cuboctahedron]", "Pt2": "8 Zn (4 at 2.65 and 4 at 2.67 Å) and 4 Pt at 2.86 Å [cuboctahedron]", "Pt3": "4 Zn at 2.61 Å, 4 Pt at 2.86 Å and 4 Ag at 2.87 Å [cuboctahedron]", "Ag": "4 Ag at 2.86 Å and 8 Pt at 2.87 Å [cuboctahedron]", "Zn1": "8 Pt (4 at 2.65 and 4 at 2.66 Å) and 4 Zn at 2.86 Å [cuboctahedron]", "Zn2": "8 Pt (4 at 2.61 and 4 at 2.67 Å) and 4 Zn at 2.86 Å [cuboctahedron]"}, "shortest_distances_of_other_pairs_Å": {"Ag–Zn": 3.7}, "lowest_mixture_of_other_formulas": [{"formula": "PtZn", "space_group": "P4/mmm", "share_of_atoms": 0.8, "formation_energy_eV_per_atom": -0.632, "structure_is_from": "the Materials Project"}, {"formula": "PtAg", "space_group": "R-3m", "share_of_atoms": 0.2, "formation_energy_eV_per_atom": -0.082, "structure_is_from": "the Materials Project"}], "energy_above_that_mixture_meV_per_atom": 6}, "structure": {"cell": {"a": 2.86, "c": 17.781}, "sites": [["Pt", "1a", 0, 0, 0], ["Pt", "2g", 0, 0, 0.194], ["Pt", "2g", 0, 0, 0.3852], ["Ag", "1d", 0.5, 0.5, 0.5], ["Zn", "2h", 0.5, 0.5, 0.0973], ["Zn", "2h", 0.5, 0.5, 0.2921]], "relaxed_in": "r²SCAN", "before_relaxation": {"source": "a calculated one from the Alexandria database", "space_group": "P4/mmm", "cell": {"a": 2.895, "c": 17.913}, "sites": [["Pt", "1a", 0, 0, 0], ["Pt", "2g", 0, 0, 0.1939], ["Pt", "2g", 0, 0, 0.3855], ["Ag", "1d", 0.5, 0.5, 0.5], ["Zn", "2h", 0.5, 0.5, 0.0971], ["Zn", "2h", 0.5, 0.5, 0.2922]]}}, "notes_on_the_results": {"notes": ["No lower state came from starting with parallel spins."]}, "run_times": {"relaxation_and_ground_state": ["The learned potential PET-MAD, first guess at the structure, which DFT may not use (10 atoms): 15 s on 4 vCPUs (Intel Xeon).", "Our DFT code, r²SCAN single point, 5 runs (10 atoms): from 8 s (64 k-points, spin-polarised) to 16 s (576 k-points) on 4 vCPUs (AMD EPYC), summing to 64 s.", "Our DFT code, r²SCAN relaxation, 2 runs (10 atoms): 9 s (324 k-points, 6 steps) and 11 s (576 k-points, 5 steps) on 16 vCPUs (AMD EPYC).", "Our DFT code, r²SCAN single point with band energies (10 atoms, 392 k-points, bands at 175 k-points): 11 s on 16 vCPUs (AMD EPYC).", "Our DFT code, r²SCAN single point with density of states (10 atoms, 162 k-points, 1,296-point k-mesh for the density of states): 22 s on 4 vCPUs (AMD EPYC).", "Our DFT code, r²SCAN+SOC single point with density of states (10 atoms, 162 k-points, 1,296-point k-mesh for the density of states): 21 s on 16 vCPUs (AMD EPYC).", "Together these used 21 vCPU-minutes."]}}